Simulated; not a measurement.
{"formula": "Co2Ni4Rh3", "space_group": "P-1", "property": "electric field gradients and quadrupole couplings", "method": {"name": "r²SCAN", "program": "our DFT code", "known_error": "In our tests on 74 crystals, none a known magnet or with a U, 83 quadrupole couplings lay typically 10% from the measured ones, but small ones can be far off, and in four salts with nearly degenerate d orbitals Fe's Mössbauer splittings were mostly 1.6 to 3 times too large."}, "notes": ["The gradients are for atoms at rest. Vzz is the tensor's principal value of largest size. A coupling is the size of eQVzz/h, for the isotope's tabulated quadrupole moment Q (Stone, IAEA, INDC(NDS)-0833, 2021). A site's number counts its element's sites in the structure's order.", "The gradient at Ni1, Ni2, Ni3 and Ni4 is less sure than the known error says. In our repeats of gradients over 0.3 × 10²¹ V/m² that passed our other checks, our DFT code's and VASP's sizes differed by over a quarter at 17 of 48 sites of Ni and 12 of 44 of Ir, against 4% of all others.", "The gradients are those of the magnetic state, whose order, uneven filling of the orbitals or slight distortion can give a site a gradient or an asymmetry that the structure's symmetry forbids. Where it makes a site's atoms differ, the largest is given. An NQR line leaves out the hyperfine field of that order, which would split it.", "The remaining notes are on the crystal's structure and ground state.", "r²SCAN puts the magnetic metals Cr, Fe and Co too low in energy beside many of their compounds, so one that has been made can seem unstable, most of all where that element is among its competing phases.", "r²SCAN can give a metal moments that are too large, or that the real one lacks, and can choose the wrong order."], "caution": "Some of these results are doubtful; see the notes after them.", "structure": {"cell": {"a": 4.448, "b": 6.652, "c": 7.883, "alpha": 72.7, "beta": 74.69, "gamma": 89.91}, "sites": [["Co", "2i", 0.1069, 0.3588, 0.1113], ["Co", "2i", 0.3362, 0.918, 0.6641], ["Ni", "2i", 0.0031, 0.5838, 0.3346], ["Ni", "2i", 0.2307, 0.978, 0.2194], ["Ni", "2i", 0.3293, 0.7502, 0.0034], ["Ni", "2i", 0.4398, 0.6914, 0.443], ["Rh", "2i", 0.1044, 0.1972, 0.4484], ["Rh", "2i", 0.2245, 0.1368, 0.8841], ["Rh", "2i", 0.4389, 0.5322, 0.7814]], "relaxed_in": "r²SCAN", "starting_structure": "a calculated one from the Alexandria database"}, "values": {"sites": {"Co1": {"Vzz_1e21_V_per_m2": 2.2, "asymmetry": 0.21, "Vzz_axis": "at 24° to its shortest bond (to Ni)", "isotope": "59Co", "quadrupole_coupling_size_MHz": 22.3, "highest_NQR_line_MHz": 4.77}, "Co2": {"Vzz_1e21_V_per_m2": -1.47, "asymmetry": 0.21, "Vzz_axis": "at 52° to its shortest bond (to Ni)", "isotope": "59Co", "quadrupole_coupling_size_MHz": 15.0, "highest_NQR_line_MHz": 3.19}, "Ni1": {"Vzz_1e21_V_per_m2": 1.59, "asymmetry": 0.49, "isotope": "61Ni", "quadrupole_coupling_size_MHz": 6.23, "highest_NQR_line_MHz": 3.24}, "Ni2": {"Vzz_1e21_V_per_m2": -0.56, "asymmetry": 0.97, "isotope": "61Ni", "quadrupole_coupling_size_MHz": 2.18, "highest_NQR_line_MHz": 1.25}, "Ni3": {"Vzz_1e21_V_per_m2": 0.83, "asymmetry": 0.24, "isotope": "61Ni", "quadrupole_coupling_size_MHz": 3.27, "highest_NQR_line_MHz": 1.65}, "Ni4": {"Vzz_1e21_V_per_m2": 0.6, "asymmetry": 0.4, "isotope": "61Ni", "quadrupole_coupling_size_MHz": 2.34, "highest_NQR_line_MHz": 1.2}, "Rh1": {"Vzz_1e21_V_per_m2": 1.49, "asymmetry": 0.82}, "Rh2": {"Vzz_1e21_V_per_m2": -2.31, "asymmetry": 0.53}, "Rh3": {"Vzz_1e21_V_per_m2": -1.95, "asymmetry": 0.48}}}, "ground_state": {"method": "r²SCAN", "program": "our DFT code", "energy_above_hull_meV_per_atom": 21, "magnetic_order": "ferromagnetic"}, "notes_on_the_results": {"notes": ["By Löwdin's projections, Co1's d orbitals hold 7.66 electrons, and dxy + dx²−y² − (dxz + dyz)/2 − dz² is +0.03, with z along the axis of Vzz; Co2's d orbitals hold 7.65 electrons, and dxy + dx²−y² − (dxz + dyz)/2 − dz² is −0.04, with z along the axis of Vzz. These counts move charge from anions to cations, so they compare only between sites with like neighbours, and to about 0.03 electron. A positive imbalance makes Vzz more positive, but uneven p orbitals, which aren't counted, often outweigh it.", "At Ni1, Ni2, Ni3, Ni4, Rh1, Rh2 and Rh3, a coarser mesh of k-points may change the gradient by up to a quarter, or by 0.04 × 10²¹ V/m² where it is small.", "Where the asymmetry is near 1, Vzz's sign and axis say little.", "The remaining notes are on the crystal's structure and ground state.", "The ground state leaves out spin–orbit coupling, which is strong on Rh, and can change or remove the moments, and with them the order and any gap."]}, "run_times": {"this_property": ["Our DFT code, r²SCAN single point with electric field gradients, 2 runs (18 atoms, spin-polarised): 7.2 min (432 k-points) and 18 min (896 k-points) on 16 vCPUs (Intel Xeon).", "Our DFT code, r²SCAN single point (18 atoms, 432 k-points, spin-polarised): 6.2 min on 16 vCPUs (Intel Xeon).", "Together these used 8.4 vCPU-hours."]}}